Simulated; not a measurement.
{"formula": "Na5Zr2F13", "space_group": "C2/m", "property": "band gap", "method": {"name": "HSE06, without phonons or spin–orbit coupling, but for the values that name the coupling", "program": "dft"}, "notes": ["Coordinates of k are in the reciprocal axes of the conventional cell."], "caution": "The crystal's structure or ground state is in some doubt; see the notes after the results.", "values": {"band_gap_eV": 8.59, "gap_type": "indirect, but nearly direct", "valence_top_at": "zone-boundary point k = (1, 0, −0.5)", "conduction_bottom_at": "Γ", "least_direct_gap_eV": 8.61, "least_direct_gap_at": "Γ", "band_gap_with_spin_orbit_eV": 8.58}, "structure": {"cell": {"a": 11.559, "b": 5.485, "c": 8.403, "beta": 97.22}, "sites": [["Na", "2a", 0, 0, 0], ["Na", "4i", 0.1642, 0, 0.4278], ["Na", "4i", 0.2778, 0, 0.8454], ["Zr", "4i", 0.4266, 0, 0.255], ["F", "2d", 0, 0.5, 0.5], ["F", "8j", 0.0623, 0.261, 0.249], ["F", "8j", 0.134, 0.2729, 0.9312], ["F", "8j", 0.1821, 0.2616, 0.6431]], "relaxed_in": "r²SCAN", "starting_structure": "a calculated one from the Materials Project"}, "ground_state": {"method": "r²SCAN", "program": "dft", "energy_above_hull_meV_per_atom": 0, "band_gap_eV": 7.04, "magnetic_order": "none"}, "notes_on_the_results": {"notes": ["The gap with spin–orbit coupling is HSE06's, less the 0.01 eV that the coupling takes from the gap in r²SCAN on this structure.", "The remaining notes are on the crystal's structure and ground state.", "Learned potentials relaxed some other structures of this formula and put them higher, and DFT didn't calculate them, so one may still be lower."], "on_the_method": {"known_error": "In our tests on 19 halides to which it gave over 6 eV, HSE06 was 2 eV narrower than the measured gap on average."}}, "run_times": {"this_property": ["HSE06 single point with band energies (20 atoms, 30 k-points, bands at 5 k-points): 19 s on 16 vCPUs (AMD EPYC).", "r²SCAN+SOC single point with band energies (20 atoms, 36 k-points, with a search for the band edges over many further k-points): 15 s on 16 vCPUs (AMD EPYC).", "Together these used 9.1 vCPU-minutes.", "Of these, the runs added for a study of the band edges with spin–orbit coupling (methods run: r²SCAN+SOC) used 4.0 vCPU-minutes.", "A calculation may also rest on runs that weren't added for it."]}}